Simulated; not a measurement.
{"material": "Hf₃Si₂ on diamond(110)", "family": "contacts to diamond", "design": {"semiconductor": "diamond", "face": "(110)", "contact": "Hf3Si2", "termination": null}, "name": "Hf₃Si₂ on diamond(110)", "semiconductor": "diamond", "semiconductor_face": "(110)", "contact": "Hf3Si2", "contact_structure": "U₃Si₂ type", "contact_space_group": "P4/mbm", "spin": "none, so any magnetic order is left out", "terminating_element": null, "segregated_element": null, "method": "Periodic cells of alternating semiconductor and contact, each with two interfaces and its own orientation of the contact, which takes the strain. The learned potential PET-MAD chose each cell's endings and arrangement. Our DFT code then relaxed all but the semiconductor's middle in r²SCAN (PAW, 480 eV). A barrier joins r²SCAN's Fermi level to the bulk's HSE06 band edges through the electrostatic potential in that middle, with spin–orbit coupling in the valence edge. It and the interface energy are means of the cell's two interfaces. The interface energy is against the bulk semiconductor and the strained contact, whose strain energy is the learned potential's, at the chemical potentials given, which are in the middle of any range that is left free, and against the pure element for any added atoms. That with no reservoir has each cell at the potentials that favour it least, of those that the two crystals allow. A relaxation has settled once its forces are under 0.12 eV/Å and the next step promises under 0.03 eV, or once they are under 0.35 eV/Å and two steps have gained under 0.03 eV.", "check_against_measurements": {"summary": "This method failed its comparison with measurements on such contacts. Against published hole barriers of 38 contacts on bare or terminated diamond, it was 0.62 eV off (root mean square), and 0.31 eV too high on average. The difference between two contacts or terminations was 0.66 eV off, which ties with the 0.67 eV of predicting none. Compounds and interface energies are unchecked. That comparison came before terminated faces were made to keep their order, and a rerun of most of those cases was no better. The calculated gap is 5.30 eV, against a measured 5.47 (as quoted by Baumann and Nemanich, Journal of Applied Physics 83, 2072, 1998). So these values are this method's, and aren't known to be a real contact's.", "properties": {}}, "notes": ["every interface is clean and at 0 K; the search lets the outer 3 to 4 Å of each crystal mix, which for a reactive metal can take up most or all of the contact, as that may be only 11 Å thick", "the search is short and can miss the lowest arrangement, and the barriers have no image lowering or band bending", "the k-mesh is shifted to leave out the zone's centre, so states at a band's very edge aren't sampled; a negative barrier means that the Fermi level lies in the band, and its size is rough", "VASP supplied the band edges' small steps from the k-mesh to the true extrema, and the spin–orbit shift"], "electron_barrier_eV": 4.15, "hole_barrier_eV": 1.15, "hse06_band_gap_eV": 5.3, "interface_energy_J_per_m2": 3.87, "interface_energy_with_no_reservoir_J_per_m2": 4.24, "values_are": "means over the cells", "cells_without_a_result": 0, "barrier_standard_error_eV": 0.1, "barrier_standard_error_is": "from the 0.14 eV by which such a contact's cells usually scatter", "chemical_potentials_against_the_elements_eV": {"C": 0.0, "Hf": -0.7, "Si": -1.05}, "cells": [{"contact_face": "(100)", "contact_strains_percent": [3.2, 1.7], "area_angstrom2": 53.8, "formula": "C156Hf24Si18", "electron_barrier_eV": 4.18, "hole_barrier_eV": 1.12, "interface_energy_J_per_m2": 3.82, "k_mesh": [4, 4, 1], "largest_force_eV_per_angstrom": 0.315, "relaxation_settled": true, "thickest_mixed_layer_angstrom": 0.0, "contact_atoms": 42, "contact_atoms_over_3.6_angstrom_from_the_semiconductors": 28, "structure_from_the_learned_potential": {"lattice_angstrom": [[0.0, 7.121, 0.0], [-7.553, 0.0, 0.0], [-2.524, -3.553, 30.687]], "species": ["Hf", "Hf", "Si", "Si", "Hf", "Hf", "Si", "Hf", "Hf", "Si", "Si", "C", "C", "C", "C", "C", "C", "C", "C", "C", "C", "C", "C", "C", "C", "C", "C", "C", "C", "C", "C", "C", "C", "C", "C", "C", "C", "C", "C", "C", "C", "C", "C", "C", "C", "C", "C", "C", "C", "C", "C", "C", "C", "C", "C", "C", "C", "C", "C", "C", "C", "C", "C", "C", "C", "C", "C", "C", "C", "C", "C", "C", "C", "C", "C", "C", "C", "C", "C", "C", "C", "C", "C", "C", "C", "C", "C", "C", "C", "C", "C", "C", "C", "C", "C", "C", "C", "C", "C", "C", "C", "C", "C", "C", "C", "C", "C", "C", "C", "C", "C", "C", "C", "C", "C", "C", "C", "C", "C", "C", "C", "C", "C", "C", "C", "C", "C", "C", "C", "C", "C", "C", "C", "C", "C", "C", "C", "C", "C", "C", "C", "C", "C", "C", "C", "C", "C", "C", "C", "C", "C", "C", "C", "C", "C", "C", "C", "C", "C", "C", "C", "C", "C", "C", "C", "C", "C", "Si", "Si", "Hf", "Hf", "Si", "Hf", "Hf", "Si", "Si", "Hf", "Hf", "Hf", "Hf", "Si", "Si", "Hf", "Hf", "Si", "Si", "Hf", "Hf", "Hf", "Hf", "Si", "Si", "Hf", "Hf", "Si", "Si", "Hf", "Hf"], "cartesian_positions_angstrom": [[-3.12, 4.613, -10.843], [-6.948, 4.612, -10.842], [-5.035, 6.618, -10.589], [-1.257, 6.815, -10.396], [-5.032, 2.234, -9.284], [-1.26, 2.301, -9.249], [-1.256, 5.031, -8.839], [-3.408, 7.02, -8.595], [-6.665, 7.026, -8.592], [-3.357, 4.009, -8.279], [-6.711, 4.004, -8.28], [-1.256, 1.82, -6.991], [-6.277, 1.765, -6.983], [-3.794, 1.754, -6.984], [-5.035, 6.178, -6.96], [-2.549, 2.649, -6.948], [-7.526, 2.662, -6.955], [-5.03, 2.608, -6.91], [-6.318, 5.322, -6.9], [-3.75, 5.33, -6.9], [-1.26, 5.415, -6.88], [-0.006, 6.211, -6.816], [-2.509, 6.217, -6.818], [-1.26, 0.89, -5.7], [-1.27, 4.431, -5.676], [-3.787, 0.862, -5.679], [-5.041, 7.105, -5.683], [-6.288, 0.87, -5.682], [-5.04, 3.555, -5.676], [-0.014, 3.573, -5.673], [-2.522, 3.561, -5.667], [-7.55, 0.015, -5.653], [-6.3, 4.427, -5.647], [-3.782, 4.432, -5.651], [-2.52, 0.011, -5.647], [-1.263, 1.777, -4.42], [-3.784, 1.77, -4.416], [-6.294, 1.774, -4.416], [-7.562, 2.672, -4.415], [-6.295, 5.335, -4.396], [-2.519, 2.664, -4.409], [-1.259, 5.343, -4.404], [-5.036, 2.659, -4.402], [-3.779, 5.343, -4.398], [-5.039, 6.224, -4.403], [-0.004, 6.239, -4.394], [-2.515, 6.24, -4.385], [0.0, 0.0, -3.147], [-1.259, 4.451, -3.147], [0.0, 3.561, -3.147], [-1.259, 0.89, -3.147], [-5.036, 0.0, -3.147], [-6.294, 4.451, -3.147], [-5.036, 3.561, -3.147], [-6.294, 0.89, -3.147], [-2.518, 0.0, -3.147], [-3.777, 4.451, -3.147], [-2.518, 3.561, -3.147], [-3.777, 0.89, -3.147], [-6.294, 1.78, -1.888], [0.0, 6.231, -1.888], [-6.294, 5.341, -1.888], [0.0, 2.67, -1.888], [-3.777, 1.78, -1.888], [-5.036, 6.231, -1.888], [-3.777, 5.341, -1.888], [-5.036, 2.67, -1.888], [-1.259, 1.78, -1.888], [-2.518, 6.231, -1.888], [-1.259, 5.341, -1.888], [-2.518, 2.67, -1.888], [-5.036, 3.561, -0.629], [-6.294, 0.89, -0.629], [-5.036, 0.0, -0.629], [-6.294, 4.451, -0.629], [-2.518, 3.561, -0.629], [-3.777, 0.89, -0.629], [-2.518, 0.0, -0.629], [-3.777, 4.451, -0.629], [0.0, 3.561, -0.629], [-1.259, 0.89, -0.629], [0.0, 0.0, -0.629], [-1.259, 4.451, -0.629], [-3.777, 5.341, 0.629], [-5.036, 2.67, 0.629], [-3.777, 1.78, 0.629], [-5.036, 6.231, 0.629], [-1.259, 5.341, 0.629], [-2.518, 2.67, 0.629], [-1.259, 1.78, 0.629], [-2.518, 6.231, 0.629], [-6.294, 5.341, 0.629], [-7.553, 2.67, 0.629], [-6.294, 1.78, 0.629], [-7.553, 6.231, 0.629], [-2.518, 0.0, 1.888], [-3.777, 4.451, 1.888], [-2.518, 3.561, 1.888], [-3.777, 0.89, 1.888], [0.0, 0.0, 1.888], [-1.259, 4.451, 1.888], [0.0, 3.561, 1.888], [-1.259, 0.89, 1.888], [-5.036, 0.0, 1.888], [-6.294, 4.451, 1.888], [-5.036, 3.561, 1.888], [-6.294, 0.89, 1.888], [-1.259, 1.78, 3.147], [-2.518, 6.231, 3.147], [-1.259, 5.341, 3.147], [-2.518, 2.67, 3.147], [-6.294, 1.78, 3.147], [-7.553, 6.231, 3.147], [-6.294, 5.341, 3.147], [-7.553, 2.67, 3.147], [-3.777, 1.78, 3.147], [-5.036, 6.231, 3.147], [-3.777, 5.341, 3.147], [-5.036, 2.67, 3.147], [-5.036, 0.007, 4.388], [-6.288, 4.454, 4.398], [-1.255, 4.449, 4.398], [-3.778, 0.895, 4.41], [-1.264, 0.89, 4.402], [-3.782, 4.448, 4.402], [-7.553, 0.007, 4.408], [-2.522, 7.128, 4.396], [-2.516, 3.566, 4.406], [0.006, 3.564, 4.404], [-6.293, 0.895, 4.408], [-5.04, 3.556, 4.407], [-5.035, 6.24, 5.638], [-6.3, 5.349, 5.65], [-1.261, 5.348, 5.651], [-2.521, 6.241, 5.645], [-3.777, 5.347, 5.656], [-7.555, 6.235, 5.673], [-2.514, 2.666, 5.672], [-7.555, 2.66, 5.663], [-1.256, 1.78, 5.672], [-3.775, 1.792, 5.681], [-5.036, 2.668, 5.685], [-6.299, 1.782, 5.676], [-5.032, 0.026, 6.895], [-1.257, 4.451, 6.908], [-6.299, 4.448, 6.905], [-2.517, 0.021, 6.904], [-2.52, 3.574, 6.922], [-5.04, 3.574, 6.935], [-1.253, 0.879, 6.936], [-3.781, 4.439, 6.933], [-0.001, 3.559, 6.938], [-6.3, 0.877, 6.941], [-7.553, 7.113, 6.956], [-3.771, 0.916, 6.962], [-5.024, 6.228, 8.066], [-2.522, 6.224, 8.071], [-3.773, 5.417, 8.141], [-6.266, 5.334, 8.161], [-1.283, 5.33, 8.169], [-7.556, 2.625, 8.178], [-2.488, 2.674, 8.212], [-5.069, 2.675, 8.22], [-7.552, 6.186, 8.227], [-6.313, 1.775, 8.242], [-1.243, 1.77, 8.242], [-3.78, 1.845, 8.25], [-1.685, 4.015, 9.546], [-5.876, 4.016, 9.545], [-1.633, 7.034, 9.856], [-5.924, 7.027, 9.854], [-3.778, 5.04, 10.102], [-3.777, 2.309, 10.522], [-7.555, 2.242, 10.545], [-3.779, 6.82, 11.662], [-0.001, 6.625, 11.848], [-1.917, 4.624, 12.109], [-5.645, 4.622, 12.111], [-5.662, 1.082, 13.035], [-1.894, 1.082, 13.038], [-7.556, 3.139, 13.327], [-3.779, 3.129, 13.358], [-0.004, 5.819, 14.319], [-3.781, 5.844, 14.266], [-7.554, 1.38, 15.077], [-3.778, 1.383, 15.096], [-5.664, 3.499, 15.444], [-1.894, 3.499, 15.445], [-5.664, 7.06, 16.508], [-1.894, 7.059, 16.507], [-7.554, 4.941, 16.874], [-3.779, 4.944, 16.856], [-0.004, 2.254, 17.632], [-3.781, 2.281, 17.687], [-7.557, 6.7, 18.622], [-3.78, 6.691, 18.59], [-5.664, 4.646, 18.917], [-1.896, 4.646, 18.915]]}, "structure_relaxed_in_r2scan": {"lattice_angstrom": [[0.0, 7.121, 0.0], [-7.553, 0.0, 0.0], [-2.515, -3.57, 30.664]], "species": ["Hf", "Hf", "Si", "Si", "Hf", "Hf", "Si", "Hf", "Hf", "Si", "Si", "C", "C", "C", "C", "C", "C", "C", "C", "C", "C", "C", "C", "C", "C", "C", "C", "C", "C", "C", "C", "C", "C", "C", "C", "C", "C", "C", "C", "C", "C", "C", "C", "C", "C", "C", "C", "C", "C", "C", "C", "C", "C", "C", "C", "C", "C", "C", "C", "C", "C", "C", "C", "C", "C", "C", "C", "C", "C", "C", "C", "C", "C", "C", "C", "C", "C", "C", "C", "C", "C", "C", "C", "C", "C", "C", "C", "C", "C", "C", "C", "C", "C", "C", "C", "C", "C", "C", "C", "C", "C", "C", "C", "C", "C", "C", "C", "C", "C", "C", "C", "C", "C", "C", "C", "C", "C", "C", "C", "C", "C", "C", "C", "C", "C", "C", "C", "C", "C", "C", "C", "C", "C", "C", "C", "C", "C", "C", "C", "C", "C", "C", "C", "C", "C", "C", "C", "C", "C", "C", "C", "C", "C", "C", "C", "C", "C", "C", "C", "C", "C", "C", "C", "C", "C", "C", "C", "Si", "Si", "Hf", "Hf", "Si", "Hf", "Hf", "Si", "Si", "Hf", "Hf", "Hf", "Hf", "Si", "Si", "Hf", "Hf", "Si", "Si", "Hf", "Hf", "Hf", "Hf", "Si", "Si", "Hf", "Hf", "Si", "Si", "Hf", "Hf"], "cartesian_positions_angstrom": [[-3.144, 4.712, -10.767], [-6.933, 4.712, -10.767], [-5.039, 6.742, -10.54], [-1.262, 6.904, -10.383], [-5.038, 2.3, -9.279], [-1.262, 2.419, -9.269], [-1.261, 5.141, -8.803], [-3.382, 7.129, -8.522], [-6.696, 7.132, -8.522], [-3.39, 4.048, -8.27], [-6.686, 4.048, -8.27], [-1.261, 1.836, -6.99], [-6.279, 1.804, -6.984], [-3.797, 1.802, -6.983], [-5.038, 6.185, -6.945], [-2.552, 2.689, -6.951], [-7.524, 2.689, -6.951], [-5.037, 2.656, -6.905], [-6.322, 5.331, -6.884], [-3.753, 5.331, -6.886], [-1.261, 5.381, -6.861], [-0.026, 6.193, -6.813], [-2.496, 6.194, -6.813], [-1.259, 0.911, -5.706], [-1.266, 4.422, -5.668], [-3.792, 0.875, -5.698], [-5.042, 7.103, -5.691], [-6.289, 0.878, -5.699], [-5.037, 3.57, -5.671], [-0.002, 3.564, -5.665], [-2.525, 3.559, -5.662], [-7.559, 0.017, -5.655], [-6.296, 4.441, -5.632], [-3.779, 4.443, -5.632], [-2.516, 0.023, -5.657], [-1.257, 1.786, -4.42], [-3.784, 1.777, -4.423], [-6.289, 1.777, -4.422], [-7.55, 2.664, -4.414], [-6.297, 5.345, -4.397], [-2.52, 2.66, -4.41], [-1.263, 5.34, -4.408], [-5.037, 2.664, -4.41], [-3.774, 5.346, -4.396], [-5.036, 6.228, -4.404], [-0.007, 6.238, -4.391], [-2.514, 6.242, -4.395], [0.0, 0.0, -3.147], [-1.259, 4.451, -3.147], [0.0, 3.561, -3.147], [-1.259, 0.89, -3.147], [-5.036, 0.0, -3.147], [-6.294, 4.451, -3.147], [-5.036, 3.561, -3.147], [-6.294, 0.89, -3.147], [-2.518, 0.0, -3.147], [-3.777, 4.451, -3.147], [-2.518, 3.561, -3.147], [-3.777, 0.89, -3.147], [-6.294, 1.78, -1.888], [0.0, 6.231, -1.888], [-6.294, 5.341, -1.888], [0.0, 2.67, -1.888], [-3.777, 1.78, -1.888], [-5.036, 6.231, -1.888], [-3.777, 5.341, -1.888], [-5.036, 2.67, -1.888], [-1.259, 1.78, -1.888], [-2.518, 6.231, -1.888], [-1.259, 5.341, -1.888], [-2.518, 2.67, -1.888], [-5.036, 3.561, -0.629], [-6.294, 0.89, -0.629], [-5.036, 0.0, -0.629], [-6.294, 4.451, -0.629], [-2.518, 3.561, -0.629], [-3.777, 0.89, -0.629], [-2.518, 0.0, -0.629], [-3.777, 4.451, -0.629], [0.0, 3.561, -0.629], [-1.259, 0.89, -0.629], [0.0, 0.0, -0.629], [-1.259, 4.451, -0.629], [-3.777, 5.341, 0.629], [-5.036, 2.67, 0.629], [-3.777, 1.78, 0.629], [-5.036, 6.231, 0.629], [-1.259, 5.341, 0.629], [-2.518, 2.67, 0.629], [-1.259, 1.78, 0.629], [-2.518, 6.231, 0.629], [-6.294, 5.341, 0.629], [-7.553, 2.67, 0.629], [-6.294, 1.78, 0.629], [-7.553, 6.231, 0.629], [-2.518, 0.0, 1.888], [-3.777, 4.451, 1.888], [-2.518, 3.561, 1.888], [-3.777, 0.89, 1.888], [0.0, 0.0, 1.888], [-1.259, 4.451, 1.888], [0.0, 3.561, 1.888], [-1.259, 0.89, 1.888], [-5.036, 0.0, 1.888], [-6.294, 4.451, 1.888], [-5.036, 3.561, 1.888], [-6.294, 0.89, 1.888], [-1.259, 1.78, 3.147], [-2.518, 6.231, 3.147], [-1.259, 5.341, 3.147], [-2.518, 2.67, 3.147], [-6.294, 1.78, 3.147], [-7.553, 6.231, 3.147], [-6.294, 5.341, 3.147], [-7.553, 2.67, 3.147], [-3.777, 1.78, 3.147], [-5.036, 6.231, 3.147], [-3.777, 5.341, 3.147], [-5.036, 2.67, 3.147], [-5.039, -0.001, 4.402], [-6.295, 4.452, 4.402], [-1.256, 4.451, 4.402], [-3.782, 0.888, 4.409], [-1.257, 0.886, 4.409], [-3.78, 4.448, 4.407], [-7.552, -0.001, 4.41], [-2.52, 7.125, 4.4], [-2.516, 3.564, 4.404], [0.002, 3.558, 4.408], [-6.296, 0.889, 4.412], [-5.039, 3.558, 4.409], [-5.03, 6.241, 5.653], [-6.292, 5.346, 5.654], [-1.259, 5.349, 5.653], [-2.524, 6.24, 5.647], [-3.777, 5.34, 5.665], [-7.551, 6.231, 5.668], [-2.514, 2.672, 5.671], [-7.56, 2.664, 5.67], [-1.259, 1.776, 5.68], [-3.769, 1.786, 5.677], [-5.035, 2.656, 5.669], [-6.305, 1.78, 5.681], [-5.031, 0.021, 6.917], [-1.255, 4.441, 6.886], [-6.292, 4.439, 6.888], [-2.52, 0.017, 6.912], [-2.514, 3.564, 6.927], [-5.038, 3.554, 6.92], [-1.251, 0.878, 6.957], [-3.779, 4.421, 6.925], [0.002, 3.568, 6.931], [-6.304, 0.878, 6.956], [-7.554, 7.107, 6.955], [-3.774, 0.91, 6.962], [-5.011, 6.19, 8.07], [-2.54, 6.19, 8.07], [-3.775, 5.378, 8.12], [-6.268, 5.328, 8.143], [-1.284, 5.328, 8.142], [-7.551, 2.652, 8.164], [-2.487, 2.684, 8.21], [-5.066, 2.685, 8.211], [-7.552, 6.181, 8.202], [-6.31, 1.799, 8.243], [-1.24, 1.801, 8.244], [-3.777, 1.83, 8.251], [-1.648, 4.043, 9.527], [-5.905, 4.043, 9.528], [-1.657, 7.126, 9.781], [-5.897, 7.124, 9.781], [-3.776, 5.135, 10.062], [-3.776, 2.412, 10.531], [-7.552, 2.295, 10.537], [-3.776, 6.897, 11.642], [-0.0, 6.733, 11.799], [-1.894, 4.704, 12.025], [-5.658, 4.704, 12.025], [-5.668, 1.143, 13.017], [-1.886, 1.144, 13.016], [-7.553, 3.215, 13.312], [-3.776, 3.208, 13.318], [0.0, 5.895, 14.305], [-3.776, 5.901, 14.241], [-7.553, 1.431, 15.076], [-3.777, 1.448, 15.079], [-5.653, 3.55, 15.408], [-1.9, 3.55, 15.408], [-5.653, 7.111, 16.514], [-1.9, 7.111, 16.514], [-7.553, 4.992, 16.846], [-3.777, 5.008, 16.844], [-0.0, 2.334, 17.617], [-3.777, 2.339, 17.682], [-7.553, 6.774, 18.61], [-3.777, 6.767, 18.605], [-5.668, 4.701, 18.905], [-1.886, 4.702, 18.906]]}}, {"contact_face": "(101)", "contact_strains_percent": [1.7, -4.4], "area_angstrom2": 53.8, "formula": "C157Hf20Si16", "electron_barrier_eV": 4.12, "hole_barrier_eV": 1.18, "interface_energy_J_per_m2": 3.92, "rough_electron_barriers_at_the_semiconductors_upper_and_lower_faces_from_the_field_in_its_middle_eV": [3.99, 4.24], "k_mesh": [4, 4, 1], "largest_force_eV_per_angstrom": 0.305, "relaxation_settled": true, "thickest_mixed_layer_angstrom": 0.1, "contact_atoms": 36, "contact_atoms_over_3.6_angstrom_from_the_semiconductors": 20, "structure_from_the_learned_potential": {"lattice_angstrom": [[0.0, 7.121, 0.0], [-7.553, 0.0, 0.0], [0.474, -3.577, 28.406]], "species": ["Si", "Hf", "Si", "Hf", "Hf", "Si", "Hf", "Hf", "Si", "Si", "Hf", "C", "Si", "C", "C", "C", "C", "C", "C", "C", "C", "C", "C", "C", "C", "C", "C", "C", "C", "C", "C", "C", "C", "C", "C", "C", "C", "C", "C", "C", "C", "C", "C", "C", "C", "C", "C", "C", "C", "C", "C", "C", "C", "C", "C", "C", "C", "C", "C", "C", "C", "C", "C", "C", "C", "C", "C", "C", "C", "C", "C", "C", "C", "C", "C", "C", "C", "C", "C", "C", "C", "C", "C", "C", "C", "C", "C", "C", "C", "C", "C", "C", "C", "C", "C", "C", "C", "C", "C", "C", "C", "C", "C", "C", "C", "C", "C", "C", "C", "C", "C", "C", "C", "C", "C", "C", "C", "C", "C", "C", "C", "C", "C", "C", "C", "C", "C", "C", "C", "C", "C", "C", "C", "C", "C", "C", "C", "C", "C", "C", "C", "C", "C", "C", "C", "C", "C", "C", "C", "C", "C", "C", "C", "C", "C", "C", "C", "C", "C", "C", "C", "C", "C", "C", "C", "C", "C", "C", "C", "Si", "Hf", "Si", "Si", "Hf", "Hf", "Si", "Hf", "Hf", "Si", "Hf", "Si", "Hf", "Hf", "Si", "Hf", "Si", "Hf", "Hf", "Si", "Hf", "Si", "Hf", "Hf"], "cartesian_positions_angstrom": [[-1.541, 0.536, -11.577], [-0.938, 3.198, -11.134], [-0.114, 5.926, -10.694], [-3.643, 1.806, -10.651], [-2.774, 5.638, -10.206], [-6.219, 2.31, -10.058], [-5.531, 6.56, -8.994], [-0.522, 0.99, -8.805], [-2.495, 3.386, -8.706], [-4.982, 3.53, -8.624], [-0.016, 4.406, -8.552], [-3.773, 4.874, -8.367], [-3.128, 0.528, -8.23], [-5.046, 2.567, -6.986], [-0.008, 2.589, -7.001], [-0.002, 6.262, -6.96], [-1.268, 5.413, -6.939], [-6.274, 5.425, -6.942], [-3.773, 5.386, -6.935], [-2.529, 6.273, -6.891], [-2.504, 2.65, -6.893], [-5.019, 6.255, -6.865], [-1.273, 1.772, -6.856], [-3.746, 1.748, -6.871], [-6.32, 1.729, -6.957], [-5.041, 3.544, -5.714], [-6.284, 4.443, -5.716], [0.002, 3.579, -5.714], [-2.516, 3.579, -5.68], [-3.778, 4.429, -5.69], [-1.262, 4.457, -5.695], [-6.293, 0.876, -5.679], [-7.549, 0.018, -5.67], [-1.262, 0.883, -5.638], [-5.03, 0.013, -5.639], [-2.516, 0.009, -5.616], [-3.768, 0.891, -5.616], [-7.55, 2.683, -4.42], [-5.041, 2.678, -4.412], [0.004, 6.22, -4.414], [-2.512, 2.677, -4.4], [-6.287, 5.329, -4.415], [-3.78, 5.335, -4.407], [-2.519, 6.219, -4.389], [-1.261, 5.334, -4.405], [-6.298, 1.783, -4.412], [-5.037, 6.227, -4.388], [-1.253, 1.786, -4.389], [-3.78, 1.792, -4.385], [0.0, 0.0, -3.147], [-1.259, 4.451, -3.147], [0.0, 3.561, -3.147], [-1.259, 0.89, -3.147], [-5.036, 0.0, -3.147], [-6.294, 4.451, -3.147], [-5.036, 3.561, -3.147], [-6.294, 0.89, -3.147], [-2.518, 0.0, -3.147], [-3.777, 4.451, -3.147], [-2.518, 3.561, -3.147], [-3.777, 0.89, -3.147], [-6.294, 1.78, -1.888], [0.0, 6.231, -1.888], [-6.294, 5.341, -1.888], [0.0, 2.67, -1.888], [-3.777, 1.78, -1.888], [-5.036, 6.231, -1.888], [-3.777, 5.341, -1.888], [-5.036, 2.67, -1.888], [-1.259, 1.78, -1.888], [-2.518, 6.231, -1.888], [-1.259, 5.341, -1.888], [-2.518, 2.67, -1.888], [-5.036, 3.561, -0.629], [-6.294, 0.89, -0.629], [-5.036, 0.0, -0.629], [-6.294, 4.451, -0.629], [-2.518, 3.561, -0.629], [-3.777, 0.89, -0.629], [-2.518, 0.0, -0.629], [-3.777, 4.451, -0.629], [0.0, 3.561, -0.629], [-1.259, 0.89, -0.629], [0.0, 0.0, -0.629], [-1.259, 4.451, -0.629], [-3.777, 5.341, 0.629], [-5.036, 2.67, 0.629], [-3.777, 1.78, 0.629], [-5.036, 6.231, 0.629], [-1.259, 5.341, 0.629], [-2.518, 2.67, 0.629], [-1.259, 1.78, 0.629], [-2.518, 6.231, 0.629], [-6.294, 5.341, 0.629], [-7.553, 2.67, 0.629], [-6.294, 1.78, 0.629], [-7.553, 6.231, 0.629], [-2.518, 0.0, 1.888], [-3.777, 4.451, 1.888], [-2.518, 3.561, 1.888], [-3.777, 0.89, 1.888], [0.0, 0.0, 1.888], [-1.259, 4.451, 1.888], [0.0, 3.561, 1.888], [-1.259, 0.89, 1.888], [-5.036, 0.0, 1.888], [-6.294, 4.451, 1.888], [-5.036, 3.561, 1.888], [-6.294, 0.89, 1.888], [-1.259, 1.78, 3.147], [-2.518, 6.231, 3.147], [-1.259, 5.341, 3.147], [-2.518, 2.67, 3.147], [-6.294, 1.78, 3.147], [-7.553, 6.231, 3.147], [-6.294, 5.341, 3.147], [-7.553, 2.67, 3.147], [-3.777, 1.78, 3.147], [-5.036, 6.231, 3.147], [-3.777, 5.341, 3.147], [-5.036, 2.67, 3.147], [-6.293, 0.888, 4.392], [0.002, 0.0, 4.4], [-5.035, 0.002, 4.408], [-1.261, 0.888, 4.396], [-6.292, 4.446, 4.401], [-3.775, 0.888, 4.4], [-2.521, 3.562, 4.408], [-2.52, -0.0, 4.408], [-3.779, 4.446, 4.405], [-1.262, 4.441, 4.408], [-0.0, 3.563, 4.409], [-5.033, 3.564, 4.404], [-6.298, 1.786, 5.648], [-5.037, 6.228, 5.662], [-1.259, 1.786, 5.648], [-7.556, 6.218, 5.662], [-6.299, 5.337, 5.662], [-2.521, 2.669, 5.683], [-1.264, 5.337, 5.664], [-7.555, 2.671, 5.663], [-3.775, 1.786, 5.67], [-3.782, 5.33, 5.673], [-2.522, 6.225, 5.683], [-5.035, 2.664, 5.668], [-6.296, 0.887, 6.888], [-7.543, -0.004, 6.898], [-1.256, 0.873, 6.908], [-5.037, 0.013, 6.912], [-2.522, 0.014, 6.946], [-3.786, 0.884, 6.947], [-1.26, 4.468, 6.959], [-2.521, 3.577, 6.968], [-0.004, 3.576, 6.945], [-5.04, 3.549, 6.956], [-3.785, 4.44, 6.958], [-6.291, 4.425, 6.958], [-6.336, 1.763, 8.136], [-1.256, 1.773, 8.102], [-0.031, 2.642, 8.15], [-5.052, 6.237, 8.127], [-6.261, 5.38, 8.134], [-3.772, 1.77, 8.228], [-3.794, 5.43, 8.183], [-7.516, 6.203, 8.213], [-2.514, 2.595, 8.241], [-1.261, 5.402, 8.206], [-2.514, 6.268, 8.234], [-5.061, 2.621, 8.237], [-6.936, 0.521, 9.492], [-2.592, 4.373, 9.783], [-5.375, 3.858, 9.851], [-0.198, 3.22, 9.974], [-2.002, 1.032, 10.061], [-4.496, 6.688, 10.232], [-3.971, 2.308, 11.182], [-7.269, 5.519, 11.311], [-6.486, 1.856, 11.846], [-2.385, 5.902, 11.891], [-1.686, 3.17, 12.374], [-0.976, 0.486, 12.754], [-4.436, 4.431, 12.814], [-3.574, 0.806, 13.383], [-6.992, 4.046, 13.553], [-6.3, 6.721, 13.984], [-5.556, 2.279, 14.389], [-1.463, 5.518, 14.544], [-0.603, 1.937, 15.046], [-4.071, 5.83, 15.16], [-3.312, 3.17, 15.533], [-2.666, 0.485, 16.03], [-6.045, 4.363, 16.165], [-5.245, 0.843, 16.662]]}, "structure_relaxed_in_r2scan": {"lattice_angstrom": [[0.0, 7.121, 0.0], [-7.553, 0.0, 0.0], [0.815, -3.448, 28.317]], "species": ["Si", "Hf", "Si", "Hf", "Hf", "Si", "Hf", "Hf", "Si", "Si", "Hf", "C", "Si", "C", "C", "C", "C", "C", "C", "C", "C", "C", "C", "C", "C", "C", "C", "C", "C", "C", "C", "C", "C", "C", "C", "C", "C", "C", "C", "C", "C", "C", "C", "C", "C", "C", "C", "C", "C", "C", "C", "C", "C", "C", "C", "C", "C", "C", "C", "C", "C", "C", "C", "C", "C", "C", "C", "C", "C", "C", "C", "C", "C", "C", "C", "C", "C", "C", "C", "C", "C", "C", "C", "C", "C", "C", "C", "C", "C", "C", "C", "C", "C", "C", "C", "C", "C", "C", "C", "C", "C", "C", "C", "C", "C", "C", "C", "C", "C", "C", "C", "C", "C", "C", "C", "C", "C", "C", "C", "C", "C", "C", "C", "C", "C", "C", "C", "C", "C", "C", "C", "C", "C", "C", "C", "C", "C", "C", "C", "C", "C", "C", "C", "C", "C", "C", "C", "C", "C", "C", "C", "C", "C", "C", "C", "C", "C", "C", "C", "C", "C", "C", "C", "C", "C", "C", "C", "C", "C", "Si", "Hf", "Si", "Si", "Hf", "Hf", "Si", "Hf", "Hf", "Si", "Hf", "Si", "Hf", "Hf", "Si", "Hf", "Si", "Hf", "Hf", "Si", "Hf", "Si", "Hf", "Hf"], "cartesian_positions_angstrom": [[-1.726, 0.337, -11.583], [-1.044, 2.977, -11.113], [-0.27, 5.686, -10.706], [-3.8, 1.614, -10.587], [-2.92, 5.426, -10.215], [-6.387, 1.96, -9.955], [-5.665, 6.37, -9.102], [-0.837, 0.657, -8.827], [-2.583, 3.195, -8.753], [-4.983, 3.449, -8.712], [-0.062, 4.237, -8.506], [-3.801, 4.799, -8.333], [-3.471, 0.424, -8.192], [-5.047, 2.577, -6.954], [-0.005, 2.578, -6.946], [0.015, 6.257, -6.965], [-1.256, 5.43, -6.954], [-6.274, 5.419, -6.951], [-3.759, 5.37, -6.928], [-2.525, 6.28, -6.904], [-2.512, 2.614, -6.904], [-5.002, 6.252, -6.887], [-1.267, 1.746, -6.877], [-3.763, 1.738, -6.855], [-6.314, 1.825, -6.798], [-5.035, 3.562, -5.7], [-6.284, 4.452, -5.711], [0.003, 3.586, -5.687], [-2.508, 3.57, -5.701], [-3.766, 4.432, -5.701], [-1.258, 4.47, -5.701], [-6.295, 0.862, -5.669], [-7.555, 0.018, -5.668], [-1.265, 0.881, -5.643], [-5.027, 0.006, -5.65], [-2.518, 0.002, -5.626], [-3.775, 0.891, -5.604], [-7.552, 2.682, -4.416], [-5.039, 2.676, -4.413], [0.007, 6.227, -4.421], [-2.511, 2.682, -4.412], [-6.286, 5.341, -4.415], [-3.776, 5.326, -4.414], [-2.52, 6.22, -4.4], [-1.254, 5.346, -4.405], [-6.298, 1.793, -4.399], [-5.028, 6.225, -4.406], [-1.255, 1.786, -4.397], [-3.774, 1.792, -4.386], [0.0, 0.0, -3.147], [-1.259, 4.451, -3.147], [0.0, 3.561, -3.147], [-1.259, 0.89, -3.147], [-5.036, 0.0, -3.147], [-6.294, 4.451, -3.147], [-5.036, 3.561, -3.147], [-6.294, 0.89, -3.147], [-2.518, 0.0, -3.147], [-3.777, 4.451, -3.147], [-2.518, 3.561, -3.147], [-3.777, 0.89, -3.147], [-6.294, 1.78, -1.888], [0.0, 6.231, -1.888], [-6.294, 5.341, -1.888], [0.0, 2.67, -1.888], [-3.777, 1.78, -1.888], [-5.036, 6.231, -1.888], [-3.777, 5.341, -1.888], [-5.036, 2.67, -1.888], [-1.259, 1.78, -1.888], [-2.518, 6.231, -1.888], [-1.259, 5.341, -1.888], [-2.518, 2.67, -1.888], [-5.036, 3.561, -0.629], [-6.294, 0.89, -0.629], [-5.036, 0.0, -0.629], [-6.294, 4.451, -0.629], [-2.518, 3.561, -0.629], [-3.777, 0.89, -0.629], [-2.518, 0.0, -0.629], [-3.777, 4.451, -0.629], [0.0, 3.561, -0.629], [-1.259, 0.89, -0.629], [0.0, 0.0, -0.629], [-1.259, 4.451, -0.629], [-3.777, 5.341, 0.629], [-5.036, 2.67, 0.629], [-3.777, 1.78, 0.629], [-5.036, 6.231, 0.629], [-1.259, 5.341, 0.629], [-2.518, 2.67, 0.629], [-1.259, 1.78, 0.629], [-2.518, 6.231, 0.629], [-6.294, 5.341, 0.629], [-7.553, 2.67, 0.629], [-6.294, 1.78, 0.629], [-7.553, 6.231, 0.629], [-2.518, 0.0, 1.888], [-3.777, 4.451, 1.888], [-2.518, 3.561, 1.888], [-3.777, 0.89, 1.888], [0.0, 0.0, 1.888], [-1.259, 4.451, 1.888], [0.0, 3.561, 1.888], [-1.259, 0.89, 1.888], [-5.036, 0.0, 1.888], [-6.294, 4.451, 1.888], [-5.036, 3.561, 1.888], [-6.294, 0.89, 1.888], [-1.259, 1.78, 3.147], [-2.518, 6.231, 3.147], [-1.259, 5.341, 3.147], [-2.518, 2.67, 3.147], [-6.294, 1.78, 3.147], [-7.553, 6.231, 3.147], [-6.294, 5.341, 3.147], [-7.553, 2.67, 3.147], [-3.777, 1.78, 3.147], [-5.036, 6.231, 3.147], [-3.777, 5.341, 3.147], [-5.036, 2.67, 3.147], [-6.293, 0.892, 4.397], [0.002, -0.0, 4.398], [-5.037, -0.003, 4.405], [-1.26, 0.887, 4.397], [-6.296, 4.444, 4.408], [-3.778, 0.887, 4.408], [-2.516, 3.564, 4.408], [-2.521, -0.001, 4.41], [-3.776, 4.448, 4.41], [-1.26, 4.453, 4.41], [-0.005, 3.561, 4.406], [-5.034, 3.562, 4.41], [-6.296, 1.79, 5.642], [-5.037, 6.228, 5.666], [-1.256, 1.774, 5.653], [-7.55, 6.217, 5.657], [-6.291, 5.334, 5.664], [-2.514, 2.671, 5.672], [-1.261, 5.336, 5.678], [-7.557, 2.677, 5.663], [-3.777, 1.79, 5.667], [-3.783, 5.336, 5.674], [-2.522, 6.221, 5.679], [-5.034, 2.672, 5.672], [-6.298, 0.891, 6.872], [-7.548, -0.002, 6.886], [-1.256, 0.869, 6.906], [-5.04, 0.024, 6.903], [-2.519, 0.015, 6.928], [-3.778, 0.881, 6.945], [-1.259, 4.457, 6.967], [-2.522, 3.569, 6.95], [-0.005, 3.57, 6.945], [-5.038, 3.545, 6.96], [-3.788, 4.441, 6.964], [-6.294, 4.424, 6.958], [-6.321, 1.759, 8.116], [-1.253, 1.752, 8.107], [-0.02, 2.62, 8.136], [-5.059, 6.238, 8.129], [-6.275, 5.397, 8.124], [-3.771, 1.803, 8.158], [-3.798, 5.429, 8.174], [-7.514, 6.226, 8.198], [-2.51, 2.587, 8.206], [-1.251, 5.421, 8.204], [-2.52, 6.259, 8.221], [-5.055, 2.619, 8.23], [-6.724, 0.493, 9.486], [-2.548, 4.305, 9.736], [-5.3, 3.73, 9.918], [-0.123, 3.117, 9.984], [-1.837, 0.851, 10.082], [-4.414, 6.555, 10.291], [-3.843, 2.159, 11.145], [-7.173, 5.443, 11.242], [-6.359, 1.771, 11.824], [-2.28, 5.797, 11.882], [-1.584, 3.082, 12.336], [-0.845, 0.405, 12.743], [-4.327, 4.318, 12.768], [-3.439, 0.713, 13.352], [-6.875, 3.954, 13.513], [-6.154, 6.611, 13.957], [-5.419, 2.166, 14.385], [-1.332, 5.424, 14.464], [-0.449, 1.852, 15.012], [-3.914, 5.727, 15.114], [-3.166, 3.066, 15.49], [-2.47, 0.38, 15.948], [-5.898, 4.287, 16.096], [-5.044, 0.699, 16.675]]}}], "notes_on_the_results": {"notes": ["the search could add or remove atoms at the chemical potentials given, as if from a reservoir, and the interface energy includes what that gained; had the two crystals been their only source, with pure elements left over, the same cells would give 4.24 J/m², or less if those elements reacted in turn"]}, "run_times": ["structure search with the learned potential PET-MAD, 2 runs (193 to 198 atoms): 1,148 to 1,315 s each on 16 vCPUs (AMD EPYC).", "r²SCAN relaxation in our DFT code, 2 runs (193 to 198 atoms): 307 to 409 s each on 16 vCPUs (AMD EPYC).", "r²SCAN single point in our DFT code (198 atoms): 547 s on 16 vCPUs (AMD EPYC).", "r²SCAN single point in our DFT code (193 atoms): 107 s on 16 vCPUs (AMD EPYC)."]}